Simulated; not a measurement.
{"subject": "A step of wet etching: the Si–F bond of SiH(SiH₃)₂–F, attacked in water by water, with 3 further water molecules", "context": "The cluster is a free molecule that stands for one site of silicon after a halogen's etch, with no lattice to hold it. The etchant is met in rinses and every aqueous bath. Clusters and etchants are crossed systematically, so this needn't be a workable etch, and one step's rate isn't a film's etch rate.", "cluster_smiles": "[SiH3][SiH:1]([SiH3])[F:2]", "etchant_smiles": "[OH2:3]", "numbered_atoms": "1 is the centre, 2 leaves it, and 3 or an atom like it attacks. Protons on N, O, S and halogens are free to move, so the names are of the starting forms.", "total_charge": 0, "method": {"search": "A learned potential (OrbMol-v2), with a correction for the solvent that we fitted to DFT, searched at random for the complexes, intermediates and saddles, with protons passing directly or by way of the other molecules. It kept only paths on which the named etchant breaks the named bond, though a water may bind the centre too, and which leave the cluster's other bonds whole. So an attack by another of the molecules, on another bond or on a capping group may be faster. Most of that search ran on a quicker network that we taught to copy the potential, which then refined the lowest. All structures are closed shells, so no path by way of radicals, or of the solid's own electrons and holes, was searched.", "structures_and_vibrations": "B3LYP-D4 in PySCF, in a C-PCM continuum of water with SMD's radii (but at least 2 Å for metals), then converged the lowest candidates, followed each saddle downhill to both its ends by relaxations in short steps, and gave the vibrations, by differences of its forces. Its basis is def2-SVP on H to F, and def2-TZVP on heavier atoms without the main groups' f functions, with diffuse functions on N, chalcogens and halogens. Every structure, vibration and energy here is from DFT or beyond. ", "energies": "Final energies are single points by PySCF, in the def2-TZVPD basis with density fitting, in SMD's continuum of water at 25 °C, with SMD18's radii for Br and I and at least 2 Å for each metal. Elements past Kr have def2's scalar-relativistic core potentials, and there is no other relativity, no spin–orbit coupling and no counterpoise correction. The second continuum is C-PCM, with 1.2 times the van der Waals radii (1.32 Å for H, and at least 2.4 Å for metals) and no surface tensions. The values in a vacuum are on the same structures. There most ions with two or more negative charges don't bind their last electrons, which only the basis holds in. CCSD(T) is a composite estimate of its basis limit in a vacuum, with ωB97M-V's solvation energy added: Hartree–Fock in quadruple zeta, MP2's correlation extrapolated from triple and quadruple zeta (both by PySCF), and Psi4's DLPNO-CCSD(T) less its local MP2 in triple zeta, with its normal cut-offs, but for a tight one on pairs and looser ones on triples. The bases are jun-cc-pV(n+d)Z for H, B to F and Al to Cl, cc-pwCVnZ for the d block, and aug-cc-pwCVnZ less its highest diffuse shell for the heavier p block, with core potentials from Cu on. The d block's outer cores and the heavier p block's d shells are correlated, and other cores are frozen. On 14 small reactions of ours, the local approximation was 0.014 eV (0.6% of their mean size) from canonical CCSD(T) on average, and at most 0.04 eV (3%), and bound every complex a little too weakly.", "charges_and_bond_orders": "Charges, Wiberg's bond orders (both in intrinsic atomic orbitals) and frontier levels are ωB97M-V's in SMD. Atoms are numbered by their lines in that point's own structure, and angles are in degrees.", "free_energies": "A free energy adds to each method's energy the zero-point and thermal terms of a rigid rotor and harmonic oscillator, with Grimme's free-rotor entropy for soft modes, at 1 mol/L. Each state is the lowest arrangement that was found for it, with no symmetry number or entropy of conformers, so values are for one bond. Changes of conformer and of hydrogen bonds, the moves of protons away from an intermediate's centre or within the reactants' and products' complexes, and a metal's uptake of water are all taken to be fast.", "barriers_and_rates": "The barrier is the largest rise in free energy along the path, from the separate reactants, their complex, or any intermediate that is reached before that rise's top. B3LYP-D4, with estimated thermal terms, judges which minima off the path are so reached. But where such a minimum seemed deep enough to raise the barrier, and its way in lay within about 30 kJ/mol of that top, ωB97M-V at 25 °C settles it for all methods. Every method's barrier is along the path that is lowest by ωB97M-V, which needn't be its own lowest. Rates are Eyring's, with no tunnelling or recrossing. The continuum is that of pure water at 25 °C at every temperature, which is a rough stand-in for a hot or concentrated bath, and its own entropy is counted in the energy. Bringing molecules together costs a gas's entropy here, so a barrier from the separate reactants probably grows too fast with temperature, by roughly 15 kJ/mol in 100 K, and these rates give no reliable activation energy."}, "known_errors": "These calculations missed their check against measurements, in every method. On 31 measured rates of molecules in water, ωB97M-V's barriers are 13 kJ/mol (17%) off on average, which is over a hundredfold in rate. It orders 49 of 53 clearly different pairs of molecules' rates rightly, but its differences are about as far off as the measured ones are large. Against 19 etch rates of Si, Ge and their compounds, each taken as one site's barrier, it's 27 kJ/mol (30%) off, and orders only 16 of 21 clear pairs rightly, so it doesn't predict selectivities. Its 22 activation energies are 30 kJ/mol (51%) too low on average. No molecule tested an oxidation, fluoride's attack on Si, or any bond of Si or Ge but Si–O, and nothing tested HfO₂, ZrO₂, a low-k film or any III–V compound but AlN. In our own tests, three new searches in place of the one, with an earlier and less thorough way of following them up, moved 102 barriers by 4 kJ/mol (6%) on average, 13 of them by over 10, and by at most 26. Converging and vibrating the structures again in a triple-zeta basis on every atom moved 21 smaller cases' barriers by 1.2 kJ/mol (1.4%) on average, and by at most 4. The forces leave out the grid's response. Adding it, on a finer grid, moved 34 structures' free energies by 0.3 kJ/mol on average (0.4% of a typical barrier), and by at most 3.", "separate_reactants": {"about": "The zero of every level is the cluster alone at 1 mol/L, and the etchant together with its waters at 13.8 mol/L, which is pure water's 55.3 shared among such clusters, each in the continuum.", "cluster": {"centre": "Si2", "centre's_charge": 0.74, "centre's_neighbours": [{"atoms": "Si2–F1", "group": "F, which leaves", "length_ang": 1.648, "bond_order": 0.59, "charge": -0.6, "hydrogen_bonds_accepted": 0}, {"atoms": "Si2–Si3", "group": "SiH₃", "length_ang": 2.352, "bond_order": 0.97, "charge": 0.37, "angle_from_the_leaving_atom": 108}, {"atoms": "Si2–Si4", "group": "SiH₃", "length_ang": 2.352, "bond_order": 0.97, "charge": 0.37, "angle_from_the_leaving_atom": 108}, {"atoms": "Si2–H5", "group": "H", "length_ang": 1.486, "bond_order": 0.92, "charge": -0.14, "angle_from_the_leaving_atom": 106}], "highest_filled_eV": -9.706, "lowest_empty_eV": 0.716}, "etchant_with_its_waters": {"molecules": "4 H₂O", "highest_filled_eV": -11.552}}, "mechanism": "associative: the centre takes a new group, and the bond breaks afterwards", "lowest_path_found": [{"point": "the reactants' complex", "molecules": "Si₃H₇F + 4 H₂O", "free_energy_at_25_C_kJ_per_mol": {"ωB97M-V": 17.2, "PBE0-D3(BJ)": 19.9, "r²SCAN-D4": 18.7, "LC-ωPBE-D3(BJ)": 18.1, "CCSD(T)": 23.8, "ωB97M-V in C-PCM": 20.6}, "energy_without_thermal_terms_by_ωB97M-V_kJ_per_mol": -30.5, "centre": "Si2", "centre's_charge": 0.72, "centre's_neighbours": [{"atoms": "Si2–F4", "group": "F, which leaves", "length_ang": 1.669, "bond_order": 0.55, "charge": -0.62, "hydrogen_bonds_accepted": 0}, {"atoms": "Si2–Si1", "group": "SiH₃", "length_ang": 2.351, "bond_order": 0.97, "charge": 0.37, "angle_from_the_leaving_atom": 105}, {"atoms": "Si2–Si3", "group": "SiH₃", "length_ang": 2.352, "bond_order": 0.97, "charge": 0.37, "angle_from_the_leaving_atom": 104}, {"atoms": "Si2–H12", "group": "H", "length_ang": 1.482, "bond_order": 0.92, "charge": -0.14, "angle_from_the_leaving_atom": 102}]}, {"point": "saddle 1", "what": "Between the two ends of its descents, Si2–O7 forms, H16 moves from O5 to O6 and H20 moves from O7 to O5.", "unstable_mode_per_cm": "464i", "that_mode_mostly_changes": ["O5–H16", "O6–H16"], "free_energy_at_25_C_kJ_per_mol": {"ωB97M-V": 62.4, "PBE0-D3(BJ)": 59.1, "r²SCAN-D4": 51.8, "LC-ωPBE-D3(BJ)": 57.9, "CCSD(T)": 82.3, "ωB97M-V in C-PCM": 72.0}, "energy_without_thermal_terms_by_ωB97M-V_kJ_per_mol": 18.3, "note": "By ωB97M-V, with the thermal terms, it lies under a neighbouring minimum, and so is no barrier from that side.", "centre": "Si2", "centre's_charge": 0.73, "centre's_neighbours": [{"atoms": "Si2–F4", "group": "F, which leaves", "length_ang": 1.901, "bond_order": 0.33, "charge": -0.67, "hydrogen_bonds_accepted": 1}, {"atoms": "Si2–Si1", "group": "SiH₃", "length_ang": 2.358, "bond_order": 0.95, "charge": 0.32, "angle_from_the_leaving_atom": 85}, {"atoms": "Si2–Si3", "group": "SiH₃", "length_ang": 2.349, "bond_order": 0.96, "charge": 0.35, "angle_from_the_leaving_atom": 88}, {"atoms": "Si2–O7", "group": "OH", "length_ang": 1.823, "bond_order": 0.5, "charge": -0.89, "hydrogen_bonds_accepted": 1, "angle_from_the_leaving_atom": 171}, {"atoms": "Si2–H12", "group": "H", "length_ang": 1.484, "bond_order": 0.9, "charge": -0.17, "angle_from_the_leaving_atom": 85}], "other_changing_bonds": [{"atoms": "O5–H16", "length_ang": 1.261, "bond_order": 0.38}, {"atoms": "O5–H20", "length_ang": 1.028, "bond_order": 0.66}, {"atoms": "O6–H16", "length_ang": 1.165, "bond_order": 0.46}, {"atoms": "O7–H20", "length_ang": 1.552, "bond_order": 0.18}]}, {"point": "intermediate 1", "what": "an adduct", "molecules": "Si₃H₈OF⁻ + H₃O⁺ + 2 H₂O", "free_energy_at_25_C_kJ_per_mol": {"ωB97M-V": 68.8, "PBE0-D3(BJ)": 63.2, "r²SCAN-D4": 57.3, "LC-ωPBE-D3(BJ)": 65.4, "CCSD(T)": 86.2, "ωB97M-V in C-PCM": 78.9}, "energy_without_thermal_terms_by_ωB97M-V_kJ_per_mol": 19.3, "centre": "Si2", "centre's_charge": 0.77, "centre's_neighbours": [{"atoms": "Si2–F4", "group": "F, which leaves", "length_ang": 1.78, "bond_order": 0.41, "charge": -0.69, "hydrogen_bonds_accepted": 0}, {"atoms": "Si2–Si1", "group": "SiH₃", "length_ang": 2.355, "bond_order": 0.95, "charge": 0.33, "angle_from_the_leaving_atom": 93}, {"atoms": "Si2–Si3", "group": "SiH₃", "length_ang": 2.355, "bond_order": 0.95, "charge": 0.33, "angle_from_the_leaving_atom": 93}, {"atoms": "Si2–O7", "group": "OH", "length_ang": 1.912, "bond_order": 0.42, "charge": -0.85, "hydrogen_bonds_accepted": 2, "angle_from_the_leaving_atom": 175}, {"atoms": "Si2–H12", "group": "H", "length_ang": 1.488, "bond_order": 0.9, "charge": -0.18, "angle_from_the_leaving_atom": 90}]}, {"point": "saddle 2", "what": "Between the two ends of its descents, Si2–F4 breaks, H16 moves from O5 to O8 and H22 moves from O8 to F4.", "unstable_mode_per_cm": "416i", "that_mode_mostly_changes": ["O8–H16", "O5–H16"], "free_energy_at_25_C_kJ_per_mol": {"ωB97M-V": 66.5, "PBE0-D3(BJ)": 64.2, "r²SCAN-D4": 56.7, "LC-ωPBE-D3(BJ)": 62.2, "CCSD(T)": 86.7, "ωB97M-V in C-PCM": 76.6}, "energy_without_thermal_terms_by_ωB97M-V_kJ_per_mol": 20.3, "note": "By ωB97M-V, with the thermal terms, it lies under a neighbouring minimum, and so is no barrier from that side.", "centre": "Si2", "centre's_charge": 0.71, "centre's_neighbours": [{"atoms": "Si2–F4", "group": "F, which leaves", "length_ang": 2.062, "bond_order": 0.25, "charge": -0.67, "hydrogen_bonds_accepted": 1}, {"atoms": "Si2–Si1", "group": "SiH₃", "length_ang": 2.346, "bond_order": 0.96, "charge": 0.36, "angle_from_the_leaving_atom": 84}, {"atoms": "Si2–Si3", "group": "SiH₃", "length_ang": 2.351, "bond_order": 0.95, "charge": 0.34, "angle_from_the_leaving_atom": 81}, {"atoms": "Si2–O7", "group": "OH", "length_ang": 1.771, "bond_order": 0.56, "charge": -0.91, "hydrogen_bonds_accepted": 1, "angle_from_the_leaving_atom": 172}, {"atoms": "Si2–H12", "group": "H", "length_ang": 1.48, "bond_order": 0.91, "charge": -0.16, "angle_from_the_leaving_atom": 81}], "other_changing_bonds": [{"atoms": "F4–H22", "length_ang": 1.498, "bond_order": 0.17}, {"atoms": "O5–H16", "length_ang": 1.163, "bond_order": 0.46}, {"atoms": "O8–H16", "length_ang": 1.263, "bond_order": 0.37}]}, {"point": "the products' complex", "molecules": "Si₃H₈O + HF + 3 H₂O", "free_energy_at_25_C_kJ_per_mol": {"ωB97M-V": 29.6, "PBE0-D3(BJ)": 19.2, "r²SCAN-D4": 20.7, "LC-ωPBE-D3(BJ)": 23.3, "CCSD(T)": 34.4, "ωB97M-V in C-PCM": 33.5}, "energy_without_thermal_terms_by_ωB97M-V_kJ_per_mol": -12.9, "centre": "Si2", "centre's_charge": 0.68, "centre's_neighbours": [{"atoms": "Si2–F4", "group": "FH, which leaves", "length_ang": 4.889, "bond_order": 0, "charge": -0.57, "hydrogen_bonds_accepted": 1}, {"atoms": "Si2–Si1", "group": "SiH₃", "length_ang": 2.355, "bond_order": 0.96, "charge": 0.34}, {"atoms": "Si2–Si3", "group": "SiH₃", "length_ang": 2.349, "bond_order": 0.98, "charge": 0.37}, {"atoms": "Si2–O5", "group": "OH", "length_ang": 1.671, "bond_order": 0.75, "charge": -0.9, "hydrogen_bonds_accepted": 1}, {"atoms": "Si2–H12", "group": "H", "length_ang": 1.492, "bond_order": 0.9, "charge": -0.15}]}], "barrier": {"at_25_C_kJ_per_mol": {"ωB97M-V": 68.8, "PBE0-D3(BJ)": 64.2, "r²SCAN-D4": 57.3, "LC-ωPBE-D3(BJ)": 65.4, "CCSD(T)": 86.7, "ωB97M-V in C-PCM": 78.9}, "range_over_the_methods_kJ_per_mol": 29.4, "that_range_as_percent_of_ωB97M-V's_barrier": 43, "by_ωB97M-V_it_runs": "from the separate reactants to intermediate 1", "its_parts_by_ωB97M-V_kJ_per_mol": {"energy_in_a_vacuum": 78.2, "the_continuum": -58.9, "zero_point_energy": 4.5, "thermal_enthalpy": -2.1, "minus_T_times_entropy": 47.1}, "the_same_rise_by_the_structures'_B3LYP-D4_kJ_per_mol": 71.9}, "rates": [{"celsius": 25, "barrier_by_ωB97M-V_kJ_per_mol": 68.8, "log10_of_the_rate_per_second_in_pure_water": {"ωB97M-V": 0.7, "PBE0-D3(BJ)": 1.6, "r²SCAN-D4": 2.8, "LC-ωPBE-D3(BJ)": 1.3, "CCSD(T)": -2.4, "ωB97M-V in C-PCM": -1.0}}, {"celsius": 80, "barrier_by_ωB97M-V_kJ_per_mol": 78.2, "log10_of_the_rate_per_second_in_pure_water": {"ωB97M-V": 1.3, "PBE0-D3(BJ)": 2.0, "r²SCAN-D4": 3.0, "LC-ωPBE-D3(BJ)": 1.8, "CCSD(T)": -1.4, "ωB97M-V in C-PCM": -0.2}}, {"celsius": 160, "barrier_by_ωB97M-V_kJ_per_mol": 92.2, "log10_of_the_rate_per_second_in_pure_water": {"ωB97M-V": 1.8, "PBE0-D3(BJ)": 2.4, "r²SCAN-D4": 3.2, "LC-ωPBE-D3(BJ)": 2.3, "CCSD(T)": -0.4, "ωB97M-V in C-PCM": 0.6}}], "net_reaction": {"about": "That bond's reaction with the neutral reagent, between separate molecules in the continuum with no explicit water, each at 1 mol/L but for water, which is pure. Against eight measured equilibria, ωB97M-V's net reactions are 28 kJ/mol (109%) too favourable for the four in which HF replaces a borate's OH, and 6 (47%) off on average for the rest. Against the NBS tables (Wagman et al., J. Phys. Chem. Ref. Data 11, Suppl. 2, 1982), ωB97M-V in SMD hydrates a lone HF 14 kJ/mol (43%) too weakly, and a water 4 kJ/mol (16%) too strongly, which by itself makes the side with HF too high.", "smiles": "F[SiH]([SiH3])[SiH3] + O >> F + O[SiH]([SiH3])[SiH3]", "free_energy_at_25_C_kJ_per_mol": {"ωB97M-V": 32.0, "PBE0-D3(BJ)": 29.0, "r²SCAN-D4": 32.1, "LC-ωPBE-D3(BJ)": 30.5, "CCSD(T)": 31.5, "ωB97M-V in C-PCM": 29.2}, "energy_without_thermal_terms_by_ωB97M-V_kJ_per_mol": 40.6}, "other_saddles_or_held_points": {"about": "These are the structures' own B3LYP-D4 energies, with no thermal terms, above the reactants' complex. None is on the paths above.", "list": [{"between": ["the products' complex", "an adduct"], "is_a_saddle": true, "energy_kJ_per_mol": 60.1, "changing_bonds_ang": ["Si–F 1.79", "O–H 1.57", "O–H 1.02", "O–H 1.21", "O–H 1.21"]}]}, "starts_in_the_search": 9815, "series": ["Si–F, with H or SiH₃ on the centre, in which what changes is the number of SiH₃ groups on the centre", "SiH(SiH₃)₂–F with each etchant"], "structures_ang": {"the separate cluster": ["F -0.343 1.756 -1.430", "Si 0.253 0.349 -0.811", "Si -1.535 -1.158 -0.560", "Si 1.355 0.847 1.206", "H 1.220 -0.153 -1.822", "H -0.989 -2.445 -0.057", "H -2.519 -0.628 0.420", "H -2.216 -1.387 -1.861", "H 1.949 -0.410 1.734", "H 0.391 1.387 2.200", "H 2.435 1.843 0.982"], "the reactants' complex": ["Si 1.497 2.487 -0.976", "Si 2.176 0.236 -0.957", "Si 0.530 -1.332 -1.557", "F 3.312 0.131 -2.176", "O -3.055 -1.205 1.109", "O 0.491 0.334 1.098", "O -0.620 -2.002 2.121", "O -1.996 1.289 0.683", "H 2.221 3.238 -2.038", "H 1.775 3.143 0.329", "H 0.041 2.584 -1.253", "H 2.967 -0.142 0.237", "H 0.752 -1.783 -2.958", "H 0.579 -2.527 -0.674", "H -0.826 -0.734 -1.470", "H -3.244 -1.688 0.290", "H -2.214 -1.598 1.451", "H -2.078 1.544 -0.249", "H 0.908 0.826 1.822", "H -0.230 -2.765 1.667", "H -0.120 -1.222 1.783", "H -2.469 0.423 0.760", "H -0.397 0.763 0.959"], "saddle 1": ["Si -1.363 0.902 -1.156", "Si 0.643 -0.278 -0.780", "Si 1.985 -0.694 -2.663", "F 1.447 1.442 -0.669", "O -1.373 -1.730 1.641", "O -0.704 0.221 2.914", "O -0.130 -1.920 -0.608", "O 0.771 2.074 1.837", "H -2.494 0.015 -1.562", "H -1.205 1.922 -2.233", "H -1.818 1.639 0.058", "H 1.223 -0.486 0.571", "H 3.426 -0.792 -2.290", "H 1.633 -1.959 -3.370", "H 1.877 0.410 -3.659", "H -1.000 -0.701 2.266", "H -2.325 -1.668 1.462", "H -0.198 -0.086 3.685", "H -0.130 0.919 2.439", "H -0.911 -1.859 0.732", "H -0.701 -2.203 -1.338", "H 0.289 2.915 1.820", "H 1.060 1.918 0.903"], "intermediate 1": ["Si -1.333 2.409 -1.159", "Si 0.655 1.257 -0.640", "Si 1.855 0.172 -2.352", "F 1.649 2.729 -0.762", "O -1.852 -0.361 1.816", "O -0.340 -2.002 2.921", "O -0.360 -0.337 -0.355", "O 0.957 -2.294 0.816", "H -2.192 1.610 -2.082", "H -1.134 3.744 -1.794", "H -2.152 2.639 0.069", "H 1.068 1.094 0.780", "H 2.828 -0.808 -1.783", "H 0.944 -0.616 -3.234", "H 2.637 1.084 -3.236", "H -1.041 -1.293 2.547", "H -1.837 0.524 2.213", "H -0.821 -2.817 3.150", "H 0.276 -2.201 2.075", "H -1.337 -0.288 0.950", "H -0.861 -0.654 -1.123", "H 0.503 -1.559 0.292", "H 1.889 -2.033 0.891"], "saddle 2": ["Si 0.311 0.311 -3.321", "Si 0.257 -0.146 -1.021", "Si 1.174 1.523 0.357", "F -1.311 1.192 -1.027", "O -1.197 -0.686 2.612", "O 0.854 -2.040 1.749", "O 1.475 -1.418 -0.825", "O -2.564 0.591 1.070", "H -0.957 -0.105 -3.987", "H 1.423 -0.384 -4.032", "H 0.477 1.770 -3.574", "H -0.810 -1.052 -0.539", "H 0.340 1.782 1.564", "H 2.545 1.188 0.846", "H 1.283 2.815 -0.377", "H -1.824 -0.086 1.838", "H -0.396 -1.184 2.220", "H -0.844 -0.062 3.268", "H 1.615 -1.878 2.328", "H 1.184 -1.876 0.826", "H 2.394 -1.163 -0.997", "H -2.092 0.847 0.204", "H -3.337 0.060 0.819"], "the products' complex": ["Si 0.662 -2.038 0.715", "Si 1.665 0.091 0.638", "Si 1.253 1.281 2.620", "F -1.855 -1.286 -2.464", "O 1.062 1.005 -0.623", "O 0.634 -0.264 -2.918", "O -1.436 2.101 -0.330", "O -2.774 -0.183 -0.538", "H 1.297 -2.846 1.792", "H 0.822 -2.762 -0.574", "H -0.792 -1.927 1.012", "H 3.137 -0.095 0.477", "H 1.819 0.531 3.773", "H -0.210 1.443 2.831", "H 1.875 2.632 2.580", "H 0.944 0.542 -1.504", "H -2.246 -0.820 -1.628", "H 1.256 -0.998 -3.045", "H -0.243 -0.691 -2.798", "H -0.502 1.789 -0.414", "H -1.487 2.516 0.546", "H -2.588 -0.708 0.258", "H -2.295 0.688 -0.406"]}, "run_times": ["search by a learned potential (OrbMol-v2) plus a model of solvation, 4 runs (11 to 23 atoms): 17 to 1,376 s each on 16 vCPUs (AMD EPYC).", "convergence of saddles, with the descents to their ends, by B3LYP-D4 in C-PCM water, in PySCF, 5 runs (23 atoms): 491 to 706 s each on 8 vCPUs (AMD EPYC, Intel Xeon).", "relaxation of the lowest candidates by B3LYP-D4 in C-PCM water, in PySCF, 4 runs (23 atoms): 110 to 484 s each on 8 vCPUs (AMD EPYC, Intel Xeon).", "vibrations by B3LYP-D4 in C-PCM water, in PySCF, 5 runs (23 atoms): 333 to 512 s each on 16 vCPUs (AMD EPYC, Intel Xeon).", "relaxation of the lowest candidates by B3LYP-D4 in C-PCM water, in PySCF, 5 runs (2 to 12 atoms): 12 to 133 s each on 4 vCPUs (AMD EPYC).", "vibrations by B3LYP-D4 in C-PCM water, in PySCF, 5 runs (2 to 12 atoms): 7 to 235 s each on 4 vCPUs (AMD EPYC, Intel Xeon).", "search by a learned potential (OrbMol-v2) plus a model of solvation, 2 runs (2 to 3 atoms): 10 to 11 s each on 4 vCPUs (AMD EPYC).", "def2-TZVPD single points in PySCF, in four functionals in SMD water, and in ωB97M-V also in C-PCM and a vacuum, 10 runs (2 to 23 atoms): 11 to 435 s each on 4 vCPUs (AMD EPYC)."]}